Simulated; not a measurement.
{"formula": "Sc3CoGa3Sn2", "space_group": "P-62m", "property": "relaxed structure and formation energy", "method": {"name": "r²SCAN", "program": "dft", "known_error": "On alloys and other crystals with few anions or none in our tests, it missed measured formation enthalpies by 0.05 eV per atom and volumes by 1.5% on average. Its competing phases and elements may have used any of our builds. Put on one zero, their energies agreed within 0.13 meV per atom in nine of ten, but about one magnetic run in fifty ended in another state."}, "notes": ["A learned potential took the relaxation's first steps, and DFT finished it. No distortion of lower symmetry was looked for, except any that an order of spins or orbitals brings, so the crystal may be unstable against one.", "The values with spin–orbit coupling rest on a further run, with no atom moved. All the others leave it out.", "The hull is built from a list of measured and predicted phases of these elements, in the same method. Most of those were relaxed by a learned potential and then loosely by DFT, which in a few left the potential's cell as it was.", "In our tests the cohesive energies of 22 transition metals missed by 0.4 eV per atom on average, and a compound carries its elements' errors in proportion.", "The states at the Fermi level are averaged over about 0.1 eV.", "Our list of phases has no other structure of this formula, so none was compared.", "r²SCAN puts the magnetic metals Cr, Fe and Co too low in energy beside many of their compounds, so one that has been made can seem unstable, most of all where that element is among its competing phases. In our tests, the formation energies of CoSb, Co₂P, Zr₂Co, HfCo₂, FeGe, FeSi and Cr₃Si lay about 0.1 to 0.2 eV per atom above measured ones, but those of Pt's alloys with Cr or Fe (CrPt₃, FePt, FePt₃ and Fe₃Pt) lay about as far below. r²SCAN puts grey tin, the reference for Sn, about 0.1 eV per atom too far below white tin, the metal (against the real difference in Mehl et al., arXiv:2010.07168). So a metal's formation energy can be about 0.1 eV too high for each Sn atom, as our fit to measured intermetallics also finds, with a wide scatter. That changes its energy above the hull only where elemental Sn is a competing phase."], "values": {"formation_energy_eV_per_atom": -0.544, "energy_above_hull_meV_per_atom": 38, "cohesive_energy_eV_per_atom": 4.08, "band_gap_eV": 0.0, "states_at_fermi_level_per_eV_per_atom": 0.37, "unenhanced_sommerfeld_coefficient_mJ_per_K2_per_mol_of_atoms": 0.87, "density_g_per_cm3": 6.22, "volume_Å3_per_atom": 18.98, "magnetic_order": "none", "list_of_orders": [{"order": "parallel spins (0.4 μB on Co)", "energy_meV_per_magnetic_atom": 0}, {"order": "no moments", "energy_meV_per_magnetic_atom": 1.2}], "formation_energy_with_spin_orbit_eV_per_atom": -0.545, "band_gap_with_spin_orbit_eV": 0.0, "states_at_fermi_level_with_spin_orbit_per_eV_per_atom": 0.37, "dimensions_of_bonding": 3, "is_polar": false, "nearest_neighbours_Å": {"Co–Ga": 2.55, "Sc–Co": 2.58, "Ga–Sn": 2.8}, "neighbours": {"Sc": "1 Co at 2.58 Å, 4 Sn at 3.00 Å and 4 Ga at 3.02 Å", "Co": "6 Ga at 2.55 Å and 3 Sc at 2.58 Å", "Ga": "2 Co at 2.55 Å, 2 Ga at 2.68 Å, 2 Sn at 2.80 Å and 4 Sc at 3.02 Å", "Sn": "3 Ga at 2.80 Å and 6 Sc at 3.00 Å"}, "shortest_distances_of_other_pairs_Å": {"Sc–Sc": 3.83}, "lowest_mixture_of_other_formulas": [{"formula": "Sc3CoGa5", "space_group": "P-62m", "share_of_atoms": 0.5, "formation_energy_eV_per_atom": -0.651, "structure_is_by_analogy": true}, {"formula": "ScSn2", "space_group": "I4_1/amd", "share_of_atoms": 0.194, "formation_energy_eV_per_atom": -0.473, "structure_is_from": "the Materials Project"}, {"formula": "ScSn", "space_group": "I4_1/amd", "share_of_atoms": 0.185, "formation_energy_eV_per_atom": -0.695, "structure_is_by_analogy": true}, {"formula": "ScCo6Ga6", "space_group": "Immm", "share_of_atoms": 0.12, "formation_energy_eV_per_atom": -0.296, "structure_is_by_analogy": true}], "energy_above_that_mixture_meV_per_atom": 38}, "structure": {"cell": {"a": 6.982, "c": 4.046}, "sites": [["Sc", "3f", 0.3694, 0, 0], ["Co", "1a", 0, 0, 0], ["Ga", "3g", 0.7782, 0, 0.5], ["Sn", "2d", "1/3", "2/3", 0.5]], "relaxed_in": "r²SCAN", "before_relaxation": {"source": "a calculated one from the Alexandria database", "space_group": "P-62m", "cell": {"a": 7.019, "c": 4.056}, "sites": [["Sc", "3f", 0.3723, 0, 0], ["Co", "1a", 0, 0, 0], ["Ga", "3g", 0.7765, 0, 0.5], ["Sn", "2d", "1/3", "2/3", 0.5]]}}, "notes_on_the_results": {"notes": ["The formation energy is relative to hcp Sc (ferromagnetic in r²SCAN, unlike the real metal; the moments lower that metal by about 40 meV per Sc atom), ferromagnetic fcc Co (lower in r²SCAN than its usual form), α-Ga and grey Sn.", "This is the lowest state found from five collinear starts. The list's distances and energies, per Co, are from rougher runs with fewer k-points, on the structure relaxed from parallel spins. With the full k-points, and relaxed only where that promised a gain, this state lies 0.4 meV per Co below parallel spins. Relaxing this order promised next to no gain, so its structure is the one to which the parallel start relaxed."]}, "run_times": {"relaxation_and_ground_state": ["The learned potential PET-OMat, first guess at the structure, which DFT may not use (9 atoms): 7 s on 4 vCPUs (Intel Xeon).", "r²SCAN single point, 10 runs (9 atoms): from 12 s (225 k-points, light settings) to 88 s (588 k-points, spin-polarised) on 4 vCPUs (AMD EPYC), summing to 5.2 min.", "r²SCAN relaxation (9 atoms, 243 k-points, spin-polarised, 5 steps): 21 s on 16 vCPUs (AMD EPYC).", "r²SCAN single point, 2 runs (18 atoms, spin-polarised, light settings): 73 s (180 k-points) and 3.4 min (162 k-points) on 16 vCPUs (AMD EPYC).", "r²SCAN single point (18 atoms, 5×5×5 k-mesh, spin-polarised, light settings): 97 s on 4 vCPUs (AMD EPYC).", "r²SCAN single point with band energies (9 atoms, 360 k-points, bands at 134 k-points): 12 s on 16 vCPUs (AMD EPYC).", "r²SCAN single point with density of states (9 atoms, 175 k-points, 1,400-point k-mesh for the density of states): 23 s on 4 vCPUs (AMD EPYC).", "r²SCAN+SOC single point with density of states (9 atoms, 175 k-points, 1,400-point k-mesh for the density of states): 28 s on 16 vCPUs (AMD EPYC).", "Together these used 2.0 vCPU-hours."]}}